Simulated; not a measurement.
{"formula": "Pd3(AsO4)2", "space_group": "P-1", "property": "electric field gradients and quadrupole couplings", "method": {"name": "r²SCAN", "program": "dft", "known_error": "In our tests on 74 crystals, 83 quadrupole couplings of various elements lay typically 10% from the measured ones, and within 25% four times in five, though small ones can be far off."}, "notes": ["The gradients are for atoms at rest. Vzz is the tensor's principal value of largest size. A coupling is the size of eQVzz/h, for the isotope's tabulated quadrupole moment Q (Stone, IAEA, INDC(NDS)-0833, 2021). A site's number counts its element's sites in the structure's order."], "caution": "Some of these results are doubtful; see the notes after them.", "structure": {"cell": {"a": 5.269, "b": 6.293, "c": 6.382, "alpha": 75.84, "beta": 88.47, "gamma": 64.9}, "sites": [["Pd", "1a", 0, 0, 0], ["Pd", "2i", 0.253, 0.182, 0.3327], ["As", "2i", 0.3353, 0.3143, 0.7938], ["O", "2i", 0.1392, 0.5908, 0.6369], ["O", "2i", 0.1648, 0.2322, 0.0152], ["O", "2i", 0.3542, 0.7026, 0.1326], ["O", "2i", 0.3597, 0.0973, 0.6572]], "relaxed_in": "r²SCAN", "starting_structure": "a calculated one from the Open Quantum Materials Database"}, "values": {"sites": {"Pd1": {"Vzz_1e21_V_per_m2": null}, "Pd2": {"Vzz_1e21_V_per_m2": null}, "As": {"Vzz_1e21_V_per_m2": -9.59, "asymmetry": 0.59, "Vzz_axis": "at 34° to its shortest bond (to O)", "isotope": "75As", "quadrupole_coupling_size_MHz": 72.1, "highest_NQR_line_MHz": 38.1}, "O1": {"Vzz_1e21_V_per_m2": 14.5, "asymmetry": 0.69, "isotope": "17O", "quadrupole_coupling_size_MHz": 8.99, "highest_NQR_line_MHz": 2.5}, "O2": {"Vzz_1e21_V_per_m2": -13.2, "asymmetry": 0.82, "isotope": "17O", "quadrupole_coupling_size_MHz": 8.19, "highest_NQR_line_MHz": 2.23}, "O3": {"Vzz_1e21_V_per_m2": 14.3, "asymmetry": 0.53, "isotope": "17O", "quadrupole_coupling_size_MHz": 8.86, "highest_NQR_line_MHz": 2.54}, "O4": {"Vzz_1e21_V_per_m2": 11.0, "asymmetry": 0.96, "isotope": "17O", "quadrupole_coupling_size_MHz": 6.82, "highest_NQR_line_MHz": 1.82}}}, "ground_state": {"method": "r²SCAN", "program": "dft", "energy_above_hull_meV_per_atom": 72, "magnetic_order": "none"}, "notes_on_the_results": {"notes": ["In 10²¹ V/m², Vzz comes out as −23.6 (asymmetry 0.26) at Pd1 and −24.3 (asymmetry 0.12) at Pd2. That isn't given as a value, since it's what is left of large parts that cancel, on which our codes have disagreed.", "By Löwdin's projections, As's p orbital along the axis of Vzz holds 0.67 electrons, and the two across it 0.66 each on average. These counts move charge from anions to cations, so they compare only between sites with like neighbours, and to about 0.03 electron. In our tests an imbalance of under 0.2 electron followed the gradient poorly.", "Where the asymmetry is near 1, Vzz's sign and axis say little.", "The remaining notes are on the crystal's structure and ground state.", "In our tests on compounds of Rh, Ir, Pd, Pt or Au with oxygen or a halogen, so narrow a gap in r²SCAN was typically 45 to 65% narrower than HSE06's, which may itself be too wide."]}, "run_times": {"this_property": ["r²SCAN single point with electric field gradients (13 atoms, 216 k-points): 11 s on 16 vCPUs (AMD EPYC).", "r²SCAN single point (13 atoms, 216 k-points): 15 s on 16 vCPUs (AMD EPYC).", "Together these used 6.9 vCPU-minutes."]}}